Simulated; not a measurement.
{"formula": "CdMoTeO6", "space_group": "P-42_1m", "property": "the gap and the moments in a hybrid functional", "method": {"name": "a hybrid functional, starting from the crystal as relaxed in r²SCAN+rVV10", "program": "dft", "settings": {"hybrid": "B3LYP"}, "run_in": "B3LYP", "as_run": ["The DFT code calculated the crystal as relaxed in r²SCAN+rVV10, with no atom moved, in B3LYP, which has 20% exact exchange at every range, with parameters fitted to molecules."], "in_general": "Bands and any moments are made self-consistent in the hybrid from the ground state's magnetic order, with atoms held and without spin–orbit coupling. The less a crystal screens, the more exact exchange it needs. In our tests against 125 nonmagnetic solids' measured gaps, HSE06 was mostly nearer where PBE0 gave under 5 eV, which averaged 0.5 too wide. PBE0 was nearer above. Beyond 6.5 eV both fell short. The DFT code gives the levels and the moments, and our own scripts find the band edges among them."}, "notes": ["The DFT code calculated the crystal as relaxed in r²SCAN+rVV10, with no atom moved, in B3LYP, which has 20% exact exchange at every range, with parameters fitted to molecules."], "structure": {"cell": {"a": 5.261, "c": 8.991}, "sites": [["Cd", "2a", 0, 0, 0], ["Mo", "2c", 0, 0.5, 0.3155], ["Te", "2c", 0, 0.5, 0.7383], ["O", "4e", 0.1821, 0.6821, 0.4321], ["O", "4e", 0.2823, 0.7823, 0.7869], ["O", "4e", 0.306, 0.806, 0.1258]], "relaxed_in": "r²SCAN+rVV10", "starting_structure": "a measured one from the Crystallography Open Database"}, "values": {"band_gap_by_B3LYP_in_eV": 4.72}, "notes_on_the_results": {"notes": ["Band gap (B3LYP): 4.72 eV, indirect, from A to a point near k = (0.46, 0, 0.5). The least direct gap is 4.79 eV, at a point near k = (0.46, 0, 0.5). r²SCAN+rVV10's own gap is 3.46 eV, from a point near k = (0.21, 0, 0.5) to a point near k = (0.46, 0, 0.5), and its least direct gap is 3.54 eV. Here k is in the reciprocal axes of the conventional cell."]}, "run_times": {"this_calculation": ["B3LYP single point with band energies (18 atoms, 32 k-points, bands at 3 k-points): 40 s on 16 vCPUs (AMD EPYC)."]}}